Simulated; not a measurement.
{"formula": "Bi(SO4)F", "space_group": "Pnma", "property": "refractive index and optical absorption", "method": {"name": "r²SCAN by independent particles, moved to HSE06's gap, without excitons, local fields, phonons or spin–orbit coupling", "program": "dft", "known_error": "In our tests on 54 crystals with direct gaps over 1.2 eV, it missed the refractive index measured below the gap by 3% on average, while Abbe numbers were about a quarter too high, and absorption near the edge was often only half the measured."}, "notes": ["If p, d or f levels of Bi form a band edge, spin–orbit coupling mixes them, which can shrink the spread between polarisations.", "The onsets share the error of HSE06's gap. In our tests on 56 compounds of Tl, Pb or Bi, HSE06 without spin–orbit coupling missed the measured gap by 0.5 eV on average, and was usually too wide.", "Coordinates of k are in the reciprocal axes of the conventional cell.", "The remaining notes are on the crystal's structure and ground state.", "With spin–orbit coupling a gap in r²SCAN is usually too narrow, so it needn't be nearer the real one than the gap without."], "caution": "Some of these results are doubtful; see the notes after them.", "structure": {"cell": {"a": 8.633, "b": 7.091, "c": 6.587}, "sites": [["Bi", "4c", 0.0591, 0.25, 0.1649], ["S", "4c", 0.4103, 0.25, 0.8173], ["O", "4c", 0.0216, 0.25, 0.5133], ["O", "4c", 0.25, 0.25, 0.8844], ["O", "8d", 0.058, 0.5841, 0.1832], ["F", "4c", 0.2913, 0.25, 0.3046]], "relaxed_in": "r²SCAN", "starting_structure": "a guess, made by putting other elements into another crystal's structure, and relaxing or resizing it with learned potentials"}, "values": {"refractive_index_at_long_wavelengths": 1.8, "electronic_permittivity": 3.23, "refractive_index_at_589_nm": 1.83, "refractive_index_at_589_nm_by_polarisation": {"along a": 1.82, "along b": 1.83, "along c": 1.82}, "birefringence_at_long_wavelengths": 0.009, "birefringence_at_589_nm": 0.011, "abbe_number": 38, "onset_of_direct_absorption_at_1_per_μm_eV": 5.75, "onset_above_band_gap_eV": 0.04, "onset_of_direct_absorption_at_10_per_μm_eV": 5.94, "direct_absorption_at_589_nm_per_μm": 0, "efficiency_of_an_ideal_solar_cell_0.5_μm_thick_by_direct_absorption_percent": 0.0}, "ground_state": {"method": "r²SCAN", "program": "dft", "energy_above_hull_meV_per_atom": 4, "magnetic_order": "none"}, "notes_on_the_results": {"notes": ["Every transition is moved up by 0.83 eV, which makes the least direct gap 5.75 eV, as in HSE06. The band gap in HSE06 is 5.71 eV, and without phonons nothing is absorbed between the two.", "The transition across r²SCAN's least direct gap, at a point near k = (0, 0.47, 0), is allowed: its Kane energy 2|p|²/m is 2.87 eV, as a mean over polarisations (3.9 along a, 4.7 along b and 0.00 along c). That is summed over the 2 transitions within about 0.03 eV of the lowest. Another strong transition lies only 0.04 eV higher, and isn't counted.", "Some polarisation reaches 1 per μm at 5.75 eV, and at 5.88 eV all of them do, a spread of 0.13 eV. By axis, it is first reached at 5.75 eV along a, 5.75 eV along b and 5.88 eV along c.", "Up to 13 eV, the mean ε₂, smoothed by 0.1 eV, has peaks of 3.5 at 6.6 eV and 4.0 at 8.4 eV.", "Spin–orbit coupling, which is left out, narrows the least direct gap by 1.39 eV, and may move the onsets by as much.", "The remaining notes are on the crystal's structure and ground state.", "Learned potentials relaxed some other structures of this formula and put them higher, and DFT didn't calculate them, so one may still be lower.", "Without spin–orbit coupling, a wide gap in r²SCAN of an oxide of Bi is typically within about 10% of the measured edge of absorption."]}, "run_times": {"this_property": ["HSE06 single point with band energies (28 atoms, 3×3×3 k-mesh, bands at 10 k-points): 40 s on 16 vCPUs (AMD EPYC).", "r²SCAN single point with independent-particle optics (28 atoms, 48 k-points, 24-point k-mesh for the optics, 190 bands, k·p interpolation between the k-points): 94 s on 4 vCPUs (AMD EPYC).", "r²SCAN single point with independent-particle optics (28 atoms, 48 k-points, 1 k-point for the optics, 54 empty bands): 38 s on 4 vCPUs (AMD EPYC).", "Together these used 19 vCPU-minutes."]}}